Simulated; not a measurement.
{"formula": "Tl3CdPu2S6", "space_group": "C2/m", "property": "magnetic ground state among collinear orders", "method": {"name": "r²SCAN+rVV10", "program": "dft", "known_error": "On compounds of Ce, Yb and the actinides in our tests, it told rightly whether a magnet has a net moment or is an antiferromagnet in 29 of 41, and gave moments to 30 of 43 that have no magnetic order."}, "notes": ["The moments are spins alone, and a site's is that within a sphere whose radius is about 0.4 of its atom's shortest bond.", "A label such as S1 counts that element's sites, in the structure's order.", "The values with spin–orbit coupling rest on a further run, with no atom moved and the spins started along c. All the others leave it out. A small change in an actinide's spin doesn't show that the coupling matters little.", "A partly filled 5f shell has several states in r²SCAN, and a calculation can end in one that is up to 0.1 eV per atom above the lowest, with another gap and another ranking of the magnetic orders.", "The moments on plutonium are the spins alone, without the orbital moment, which opposes the spin and is usually as large or larger. The real moments on plutonium, and their order, may be quite different, or they may vanish. With five 5f electrons plutonium's real moment is about 1 μB at most, and with six it is zero, so a larger spin here doesn't mean a larger real moment.", "r²SCAN puts the filled 5f levels of plutonium too high and the empty ones too low, so the real gap may be much wider than r²SCAN's.", "The ground state's band edges weren't searched for again with spin–orbit coupling, so its gap with that may be too wide. The ground state's two gaps alone don't show whether spin–orbit coupling has inverted the bands."], "caution": "Some of these results are doubtful; see the notes after them.", "structure": {"cell": {"a": 6.943, "b": 11.966, "c": 7.765, "beta": 106.98}, "sites": [["Tl", "2a", 0, 0, 0], ["Tl", "4g", 0, 0.3361, 0], ["Cd", "2d", 0, 0.5, 0.5], ["Pu", "4h", 0, 0.1673, 0.5], ["S", "4i", 0.23, 0, 0.6971], ["S", "8j", 0.2367, 0.331, 0.7037]], "relaxed_in": "r²SCAN+rVV10", "starting_structure": "a calculated one from the Alexandria database"}, "values": {"magnetic_order": "antiferromagnetic", "kind_of_order_is_decided_in_this_method": true, "net_moment_μB_per_formula_unit": 0.0, "site_moments_μB": {"Pu": [4.38, -4.38], "S1": [0.07, -0.07], "S2": [0.07, -0.07, 0.0]}, "with_spin_orbit": {"sizes_of_spin_moments_μB": {"Pu": 4.18}}, "without_it_on_the_same_k_points": {"sizes_of_spin_moments_μB": {"Pu": 4.38}}}, "ground_state": {"method": "r²SCAN+rVV10", "program": "dft", "energy_above_hull_meV_per_atom": 22}, "notes_on_the_results": {"notes": ["By their coarse meshes of k-points, the list's energies can be several meV off.", "Spins are opposed in 1/3 of the Pu–Pu pairs at 4.00 Å.", "This is the lowest state found from 11 collinear starts. The list's distances and energies, per Pu, are from rougher runs with fewer k-points, on the structure to which parallel spins first relaxed. With the full k-points, this state lies 11.5 meV per Pu below parallel spins. The list leaves out further states, from +1.1 up.", "Parallel spins gain 11.8 meV per Pu by a distortion that changes the crystal's symmetry, to which an opposed order led, and the comparison allows for that. Much of that gain may come from another filling of the f orbitals, and not from the atoms' moves.", "In its magnetic order, a distortion shifts atoms by up to 0.04 Å, which is averaged out in the structure that is given."]}}